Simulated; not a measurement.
{"formula": "AgGaMo2O8", "space_group": "P-3m1", "property": "band gap", "method": {"name": "HSE06, without phonons or spin–orbit coupling, but for the values that name the coupling", "program": "dft"}, "notes": ["HSE06's band edges were sought on its k-mesh, at points where the ground state's bands lie at or near their edges, and where its own levels pointed to a narrower gap. So a place that symmetry doesn't fix is usually taken from those bands, and is only rough.", "Coordinates of k are in the reciprocal axes of the conventional cell."], "values": {"band_gap_eV": 4.61, "gap_type": "indirect", "valence_top_at": "Γ", "conduction_bottom_at": "near k = (0, 0.41, 0.34)", "least_direct_gap_eV": 4.69, "least_direct_gap_at": "M", "band_gap_with_spin_orbit_eV": 4.53}, "structure": {"cell": {"a": 5.637, "c": 6.365}, "sites": [["Ag", "1a", 0, 0, 0], ["Ga", "1b", 0, 0, 0.5], ["Mo", "2d", "1/3", "2/3", 0.2273], ["O", "2d", "1/3", "2/3", 0.9581], ["O", "6i", 0.1598, 0.8402, 0.3153]], "relaxed_in": "r²SCAN", "starting_structure": "a calculated one from the Alexandria database"}, "ground_state": {"method": "r²SCAN", "program": "dft", "energy_above_hull_meV_per_atom": 26, "band_gap_eV": 3.37, "magnetic_order": "none"}, "notes_on_the_results": {"notes": ["The gap with spin–orbit coupling is HSE06's, less the 0.08 eV that the coupling takes from the gap in r²SCAN on this structure."], "on_the_method": {"known_error": "In our tests on 35 oxides of early transition metals to which it gave over 4 eV, HSE06's gap was always wider than the measured one, mostly an edge of absorption, by 1.0 eV on average."}}, "run_times": {"this_property": ["HSE06 single point with band energies (12 atoms, 36 k-points, bands at 6 k-points): 22 s on 16 vCPUs (AMD EPYC).", "r²SCAN+SOC single point with band energies (12 atoms, 4×4×4 k-mesh, with a search for the band edges over many further k-points): 10 s on 16 vCPUs (AMD EPYC).", "Together these used 8.5 vCPU-minutes.", "Of these, the runs added for a study of the band edges with spin–orbit coupling (methods run: r²SCAN+SOC) used 2.7 vCPU-minutes.", "A calculation may also rest on runs that weren't added for it."]}}